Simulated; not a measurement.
{"formula": "WPdPt14", "space_group": "P4/mmm", "property": "plasma frequency and Fermi velocity", "method": {"name": "r²SCAN", "program": "The DFT code and BoltzTraP2 26.3.1", "known_error": "In our tests on 28 metals, its plasma frequencies missed the measured ones by 13% in the median and were mostly too high, most of all in the magnets Fe and FeSn, at 1.7 and 2.6 times the measured."}, "notes": ["BoltzTraP2 interpolated the bands from 3672 irreducible k-points. The sums over the Fermi surface are at 300 K, without spin–orbit coupling. The plasma frequency is Drude's, unscreened. All electrons are taken to have one mean free path λ, which isn't calculated. Correlations that make electrons heavier are left out."], "values": {"plasma_frequency_eV": 4.53, "rms_fermi_velocity_1e5_m_per_s": 3.01, "resistivity_times_mean_free_path_1e-16_ohm_m2": 8.22, "lowest_plasma_frequency_eV": 4.03, "highest_plasma_frequency_eV": 4.77, "resistivity_times_mean_free_path_along_best_axis_1e-16_ohm_m2": 7.79, "resistivity_times_mean_free_path_along_worst_axis_1e-16_ohm_m2": 9.25}, "structure": {"cell": {"a": 5.578, "c": 7.842}, "sites": [["W", "1a", 0, 0, 0], ["Pd", "1c", 0.5, 0.5, 0], ["Pt", "1b", 0, 0, 0.5], ["Pt", "1d", 0.5, 0.5, 0.5], ["Pt", "2e", 0, 0.5, 0.5], ["Pt", "2f", 0, 0.5, 0], ["Pt", "8r", 0.2468, 0.2468, 0.2437]], "relaxed_in": "r²SCAN", "starting_structure": "a calculated one from the Alexandria database"}, "ground_state": {"method": "r²SCAN", "program": "dft", "energy_above_hull_meV_per_atom": 20, "magnetic_order": "none"}, "notes_on_the_results": {"notes": ["The plasma frequency is 4.77 eV in the ab plane and 4.03 along c, with a root mean square of 4.53. On their own k-mesh, these sums have 1.33 states per eV and atom at the Fermi level.", "The resistivity times λ is 7.79 × 10⁻¹⁶ Ω m² in the ab plane and 9.25 along c, with a harmonic mean of 8.22."]}, "run_times": {"this_property": ["r²SCAN single point with band energies, 19 runs (16 atoms, 245 k-points): from 13 s (bands at 40 k-points) to 95 s (bands at 320 k-points) on 16 vCPUs, summing to 15 min.", "BoltzTraP2, band interpolation and Boltzmann transport, 5 runs (16 atoms, 20 bands): from 4 s (40 irreducible k-points) to 18 s (1,404 irreducible k-points) on 4 vCPUs (AMD EPYC), summing to 38 s.", "BoltzTraP2, band interpolation and Boltzmann transport (16 atoms, 20 bands, 3,672 irreducible k-points): 78 s on 32 vCPUs (Intel Xeon).", "Together these used 4.7 vCPU-hours."]}}